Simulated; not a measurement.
{"formula": "NdVO4", "space_group": "I4_1/amd", "property": "the electronic and static permittivities, Born charges and optical vibrations at Γ", "method": {"name": "the dielectric response, starting from the crystal as relaxed in PBE+D3", "program": "our DFT code", "run_in": "PBE+D3", "as_run": ["Our DFT code calculated the response to a field and the vibrations at Γ by perturbation theory in PBE+D3, for the relaxed crystal."], "by_quantity": ["birefringence: PBE+D3, of the electrons alone, at long wavelengths; in size", "refractive index: PBE+D3, of the electrons alone, at long wavelengths"], "in_general": "Perturbation theory gives the electronic permittivity and, except in most magnets, the Born charges. Where it can't take the ground state's functional, another stands in. Harmonic vibrations give the ions' part. Against measurements, r²SCAN's electronic permittivity was typically 5% off (HSE06's 2%), at worst 31% high or 66% low, and the top frequency 3%. Across 120 crystals, r²SCAN's static permittivity was typically 4% off below 20, and 21% above. Our DFT code gives the electrons' response and force constants. A repeat uses VASP. Our own scripts take slopes where runs give only forces or Berry phases, impose symmetry and sum rules, find the modes, and apply Gonze and Lee's formulas.", "caveats": ["Our PAW files hold the 4f electrons of Nd in the core, as those of a trivalent ion, so its 4f moments and levels are left out unless a method treats that shell by name."]}, "notes": ["Our DFT code calculated the response to a field and the vibrations at Γ by perturbation theory in PBE+D3, for the relaxed crystal."], "structure": {"origin_choice": 2, "cell": {"a": 7.368, "c": 6.443}, "sites": [["Nd", "4a", 0, 0.75, 0.125], ["V", "4b", 0, 0.25, 0.375], ["O", "16h", 0, 0.0699, 0.2058]], "relaxed_in": "PBE+D3", "starting_structure": "a measured one from the Crystallography Open Database"}, "values": {"electronic_permittivity": 4.18, "static_permittivity": 11.3, "refractive_index": 2.044, "birefringence": 0.218, "lowest_optical_vibration_at_Γ_in_cm⁻¹": 77, "highest_vibration_at_Γ_without_the_longitudinal_shift_in_cm⁻¹": 876, "highest_vibration_at_Γ_with_the_longitudinal_shift_in_cm⁻¹": 929}, "notes_on_the_results": {"notes": ["Electronic permittivity ε∞, with the ions held: 3.88 in the plane of a and b and 4.78 along c, with a mean of 4.18. Well below the gap and above the vibrations, the mean gives a refractive index of 2.044, and the birefringence is 0.218, with the higher index for a field along c.", "Born charges in e, as means over directions: Nd +4.53 (principal values +4.25, +4.25 and +5.10), V +3.73 (principal values +3.24, +3.24 and +4.70), O −2.07 (principal values −3.95, −1.51 and −0.74).", "Static permittivity, with the ions free and the cell held: 9.77 in the plane of a and b and 14.3 along c, with a mean of 11.3. Of the 7.09 that the ions add to the mean, 2.59 comes from the vibration at 219 cm⁻¹ (kinetic energy 46% O, 42% Nd and 12% V), 2.51 from that at 164 cm⁻¹ (39% O, 35% Nd and 25% V) and 0.91 from that at 769 cm⁻¹ (67% O and 33% V). The polar vibrations' mean frequency, weighted by what each adds and taken over inverse squares, is 212 cm⁻¹.", "Optical vibrations at Γ, without the longitudinal shift, run from 77 to 876 cm⁻¹, and number 33. The lowest one's kinetic energy is 100% O, and the highest one's 100% O. With the field that a long polar wave brings, the highest frequency in any direction is 929 cm⁻¹, and that vibration's kinetic energy is 66% O and 33% V."]}, "run_times": {"this_calculation": ["Our DFT code, PBE+D3 DFPT Γ-point phonons, permittivity and Born charges with their ground state (12 atoms, 5×5×5 k-mesh): 2.5 min on 16 vCPUs (Intel Xeon)."]}}